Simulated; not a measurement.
{"formula": "GaH2(BH4)", "space_group": "C2/c", "property": "Seebeck coefficient against doping and temperature", "of": {"carriers": "holes"}, "method": {"name": "Boltzmann equation at a constant relaxation time, on r²SCAN's bands with spin–orbit coupling and without rVV10", "program": "The DFT code and BoltzTraP2 26.3.1", "known_error": "In our only tests with gaps over 1 eV in r²SCAN, on three oxides and TiCoSb, whose gaps reach 2.2 eV, it fell short of all 14 measured coefficients, typically by a third."}, "notes": ["BoltzTraP2 interpolated the bands from 166 k-points that symmetry leaves distinct, and misses further points near the edges by about 3 meV.", "Each mass is that of one parabolic band with as many holes and the same conductivity or Seebeck coefficient.", "The values without an axis are for grains of all orientations side by side. In so low a symmetry the axes are the conductivity's principal ones, which are found anew at each doping and temperature.", "While one sign of carrier conducts, the coefficient depends on how the relaxation time changes with energy, and not on its length. The second set of values has scattering in proportion to the density of states, which in doped crystals missed measurements by more, nearly always falling short, and sometimes had the wrong sign.", "The highest power factor is sought among the dopings of 10¹⁷ to 10²¹ per cm³ that give the coefficient the carriers' own sign, and leave the Fermi level within 0.5 eV of the gap.", "Doping only moves the Fermi level in the static crystal's bands, which is crude at 10²¹ per cm³. Phonon drag and polarons are left out, and whether the crystal can be so doped or so heated isn't calculated.", "The remaining notes are on the crystal's structure and ground state.", "The gap in r²SCAN+rVV10 is typically 20 to 30% too narrow, by our tests."], "values": {"net_doping_per_cm3": [1e+18, 1e+19, 1e+20, 1e+21], "seebeck_coefficient_microvolt_per_K": {"300 K": [603, 406, 218, 77], "600 K": [700, 502, 306, 127], "900 K": [749, 550, 353, 163]}, "seebeck_coefficient_with_scattering_by_density_of_states_microvolt_per_K": {"300 K": [528, 332, 154, 24], "600 K": [628, 430, 236, 67], "900 K": [685, 486, 290, 105]}, "seebeck_coefficient_by_axis_microvolt_per_K": {"best conducting": {"300 K": [602, 405, 216, 74], "600 K": [696, 498, 302, 125], "900 K": [745, 547, 350, 160]}, "second": {"300 K": [602, 405, 218, 77], "600 K": [704, 506, 310, 127], "900 K": [751, 553, 356, 167]}, "third": {"300 K": [605, 408, 222, 81], "600 K": [703, 505, 309, 131], "900 K": [752, 554, 357, 165]}}, "conductivity_over_relaxation_time_1e18_per_ohm_m_s": {"300 K": [0.019, 0.19, 1.9, 15], "600 K": [0.015, 0.15, 1.5, 13], "900 K": [0.012, 0.12, 1.2, 10]}, "conductivity_over_relaxation_time_by_axis_1e18_per_ohm_m_s": {"best conducting": {"300 K": [0.027, 0.27, 2.6, 21], "600 K": [0.021, 0.21, 2.1, 17], "900 K": [0.016, 0.16, 1.6, 13]}, "second": {"300 K": [0.015, 0.15, 1.5, 13], "600 K": [0.013, 0.13, 1.2, 10], "900 K": [0.0098, 0.098, 0.97, 8.3]}, "third": {"300 K": [0.015, 0.15, 1.5, 12], "600 K": [0.012, 0.12, 1.2, 10], "900 K": [0.0098, 0.097, 0.96, 8.3]}}, "fermi_level_below_the_valence_band_top_eV": {"300 K": [-0.11, -0.05, 0.02, 0.13], "600 K": [-0.29, -0.17, -0.05, 0.1], "900 K": [-0.5, -0.32, -0.14, 0.06]}, "conductivity_mass_in_electron_masses": {"300 K": [1.5, 1.5, 1.5, 1.8], "600 K": [1.8, 1.8, 1.9, 2.2], "900 K": [2.4, 2.4, 2.4, 2.8]}, "seebeck_mass_in_electron_masses": {"300 K": [2.3, 2.3, 2.4, 2.7], "600 K": [2.5, 2.5, 2.5, 2.4], "900 K": [2.4, 2.4, 2.4, 2.3]}, "highest_power_factor_over_relaxation_time_1e10_W_per_m_K2_s": {"300 K": 11, "600 K": 22, "900 K": 27}, "doping_at_that_power_factor_per_cm3": {"300 K": 4e+20, "600 K": 6e+20, "900 K": 8e+20}, "seebeck_coefficient_at_that_power_factor_microvolt_per_K": {"300 K": 131, "600 K": 169, "900 K": 182}, "gap_of_these_bands_eV": 5.33}, "structure": {"cell": {"a": 13.417, "b": 8.726, "c": 9.787, "beta": 125.21}, "sites": [["Ga", "4e", 0, 0.189, 0.25], ["Ga", "8f", 0.1909, 0.384, 0.7859], ["B", "4e", 0, 0.6695, 0.25], ["B", "8f", 0.1524, 0.0667, 0.513], ["H", "8f", 0.0141, 0.2524, 0.6602], ["H", "8f", 0.0762, 0.0121, 0.3715], ["H", "8f", 0.0806, 0.2523, 0.1992], ["H", "8f", 0.0838, 0.4204, 0.8467], ["H", "8f", 0.1273, 0.0136, 0.6034], ["H", "8f", 0.1418, 0.477, 0.6268], ["H", "8f", 0.1596, 0.2048, 0.5223], ["H", "8f", 0.2401, 0.2636, 0.1288], ["H", "8f", 0.2494, 0.0243, 0.536]], "relaxed_in": "r²SCAN+rVV10", "starting_structure": "a calculated one from the Materials Project"}, "ground_state": {"method": "r²SCAN+rVV10", "program": "dft", "energy_above_hull_meV_per_atom": 63, "magnetic_order": "none"}, "notes_on_the_results": {"notes": ["The bands have a gap of 5.33 eV, against a gap of 5.34 eV without spin–orbit coupling.", "Within 0.3 eV of their top, the valence bands have maxima at a point near k = (0.17, 0, 0.4) (2 valleys) and at a point near k = (0.07, 0, 0.15) (2 valleys, 0.28 eV lower). Here k is in the reciprocal axes of the conventional cell. Valleys with a barrier of under 15 meV between them count as one."]}, "run_times": {"this_property": ["r²SCAN single point, 2 runs (48 atoms): 6 s (24 k-points) and 8 s (84 k-points) on 16 vCPUs (AMD EPYC).", "r²SCAN single point with band energies, 3 runs (48 atoms, 24 k-points): from 7 s (bands at 36 k-points) to 10 s (bands at 73 k-points) on 16 vCPUs (AMD EPYC), summing to 25 s.", "r²SCAN+SOC single point with band energies, 3 runs (48 atoms, 24 k-points): from 26 s (bands at 17 k-points) to 2.9 min (bands at 157 k-points) on 16 vCPUs (Intel Xeon), summing to 4.1 min.", "BoltzTraP2, band interpolation and Boltzmann transport (48 atoms, 17 bands, 166 irreducible k-points): 5 s on 4 vCPUs (Intel Xeon).", "BoltzTraP2, band interpolation and search for valleys (48 atoms, 17 bands, 166 irreducible k-points): 3 s on 4 vCPUs (Intel Xeon).", "Together these used 76 vCPU-minutes."]}}